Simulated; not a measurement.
{"formula": "Sr2YRuO6", "space_group": "P2_1/c", "property": "Bader charges", "method": {"name": "r²SCAN, with Bader's analysis of the density", "program": "our DFT code", "known_error": "In our tests on over 100 crystals, our DFT code's and VASP's mean charges of an element differed by 0.01 e in the median, and by about 0.3 e at most, in perchlorates, where our DFT code's match a calculation with all the electrons."}, "notes": ["A Bader charge is not an oxidation state: in a salt it's usually smaller, and in an alloy it also counts how the atoms share the space.", "Our own script averages the atoms' charges, and gives any maximum of the density on a bond between two like atoms of a non-metal or metalloid to those atoms.", "The remaining notes are on the crystal's structure and ground state.", "r²SCAN can choose the wrong magnetic order, or give one to a crystal that really has none."], "caution": "The crystal's structure or ground state is in some doubt; see the notes after the results.", "structure": {"cell": {"a": 5.767, "b": 5.808, "c": 9.97, "beta": 124.98}, "sites": [["Sr", "4e", 0.2584, 0.0339, 0.7507], ["Y", "2a", 0, 0, 0], ["Ru", "2d", 0.5, 0, 0.5], ["O", "4e", 0.1944, 0.0176, 0.2667], ["O", "4e", 0.2694, 0.6998, 0.0375], ["O", "4e", 0.3425, 0.2302, 0.0394]], "relaxed_in": "r²SCAN", "starting_structure": "a calculated one from the Materials Project"}, "values": {"mean_charges_e": {"Sr": 1.62, "Y": 2.19, "Ru": 2.15, "O": -1.26}, "mean_basin_volumes_Å3": {"Sr": 16.5, "Y": 11.8, "Ru": 9.7, "O": 13.7}}, "ground_state": {"method": "r²SCAN", "program": "our DFT code", "energy_above_hull_meV_per_atom": 0, "magnetic_order": "antiferromagnetic"}, "notes_on_the_results": {"notes": ["The remaining notes are on the crystal's structure and ground state.", "Without a U, the gap in r²SCAN of a compound with moments on an open d shell can be several times too narrow.", "The ground state leaves out spin–orbit coupling, which is strong on Ru, and can change or remove the moments, and with them the order and any gap."]}, "run_times": {"this_property": ["Our DFT code, r²SCAN single point with Bader charges (20 atoms, 150 k-points, spin-polarised): 49 s on 16 vCPUs (AMD EPYC)."]}}